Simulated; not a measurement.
{"formula": "CdS", "space_group": "F-43m", "property": "point defect", "of": {"defect": "S on Cd's site"}, "method": {"name": "HSE06 supercell at one k-point, with the atoms relaxed from where r²SCAN left them after a search in PBEsol, and corrected for its size, with r²SCAN's changes of energy in a larger supercell of 128 atoms", "program": "VASP 6.6.1, with our DFT code for the band gap and the permittivities, and pydefect 0.10.1 for the correction", "known_error": "This sort of defect wasn't checked systematically, but donors' levels deeper than 0.1 eV were 0.3 eV from measured ones on average, and anion vacancies' 0.5 eV; those tests had no larger supercell and no relaxation in the hybrid."}, "notes": ["The remaining notes are on the crystal's structure and ground state.", "The gap in r²SCAN is typically 20 to 30% too narrow, by our tests."], "caution": "Some of these results are doubtful; see the notes after them.", "structure": {"cell": {"a": 5.878}, "sites": [["Cd", "4a", 0, 0, 0], ["S", "4c", 0.25, 0.25, 0.25]], "relaxed_in": "r²SCAN", "starting_structure": "a measured one from the Crystallography Open Database"}, "values": {"host_band_gap_eV": 2.11, "stable_charges": [2, 1, 0], "further_charges_may_be_stable": true, "transition_levels": [{"charges": "+2/+1", "above_valence_band_eV": 0.22, "below_conduction_band_eV": 1.89}, {"charges": "+1/0", "above_valence_band_eV": 0.91, "below_conduction_band_eV": 1.19}], "capture_of_a_carrier": {"charge_before": 1, "captures": "electron", "zero_phonon_line_eV": 1.19, "relaxation_energy_eV": 0.42, "mean_phonon_energy_meV": 27, "huang_rhys_factor": null, "classical_barrier_to_nonradiative_capture_eV": 0.36, "emission_peak_if_radiative_eV": 0.77, "emission_width_at_300_K_eV": 0.36}}, "ground_state": {"method": "r²SCAN", "program": "our DFT code", "energy_above_hull_meV_per_atom": 0, "magnetic_order": "none"}, "notes_on_the_results": {"notes": ["Charges from +4 to 0 were calculated, in a supercell of 54 atoms whose images lie 12.5 Å apart. There, at one mean-value k-point, away from Γ, VASP relaxed 16 defect structures with PBEsol, and then, with r²SCAN, the best at each charge that the defect held. A relaxation stops, often at its first step in the second functional, once it is predicted to gain under 4 meV more in the first or 8 meV in the second, and that gain is counted. One that runs out of steps may have up to 50 meV left. The size correction (after Kumagai and Oba) uses a static permittivity of 9.1.", "VASP then relaxed the perfect cell and three of the defect's structures in HSE06, on the same lattice. The perfect cell's atoms hardly moved. The valence-band top is the perfect cell's highest level, moved by r²SCAN's step from its k-point to the true top, and the gap of 2.1 eV is HSE06's by our DFT code.", "With r²SCAN, VASP also relaxed the states that are stable or nearly so in a larger supercell, of 128 atoms whose images lie 16.6 Å apart, and corrected them likewise. That changed their energies by +0.13 eV at +2, +0.08 eV at +1 and +0.07 eV at 0. HSE06 wasn't run in that cell, and its energies at those charges are given the same changes.", "As the Fermi level rises through the gap, the defect's charge goes from +2 to +1, then 0. (+2/+1) lies 0.22 eV above the valence-band top and 1.89 eV below the conduction-band bottom. (+1/0) lies 0.91 eV above the valence-band top and 1.19 eV below the conduction-band bottom. No negative state was found to be stable in the gap.", "Counting from the valence-band top, the study from r²SCAN's energies, in the same gap, has (+2/+1) at 0.24 eV; (+1/0) at 0.83 eV.", "At a charge of +2, it has 4 S at 1.99 to 2.67 Å, where Cd had 4 S at 2.55 Å. At a charge of +1, with one unpaired electron and 77% of the atoms' spin on three S, it has 2 S at 2.04 to 2.09 Å, where Cd had 4 S at 2.55 Å, and lies 0.5 Å off the site. At a charge of 0, it has 3 S at 2.15 to 2.49 Å, where Cd had 4 S at 2.55 Å, and lies 0.9 Å off the site.", "The defect's own relaxation in HSE06 gained 0.03 eV at +2, 0.02 eV at +1 and 0.02 eV at 0.", "At a charge of +1 the defect can capture an electron from the conduction-band bottom, which frees 1.19 eV. The atoms then move, by 11.5 amu^½ Å in mass-weighted distance, and give 0.42 eV to phonons, so the emission peaks at 0.77 eV. Of that relaxation, 0.12 eV is the correction for the cell's size, mostly for the ions' polarisation beyond it. The motion and its forces are only those within the cell. By the forces that set off that motion, the phonons' mean energy is 27 meV, and so the Huang–Rhys factor is 16. That makes the band 0.25 eV wide at half its height in the cold, and 0.36 eV at 300 K. The two states' parabolas cross 0.36 eV up, which is the classical barrier to capture without light. Any error in HSE06's gap passes into these energies. Stiff modes rule the phonons' mean energy, and far softer ones the atoms' motion, so that Huang–Rhys factor can't be trusted. In our one test, HSE06 put the emission of C in GaN 0.6 eV too low.", "No run was made at a negative charge, since the search stops where PBEsol shows no level of the defect's own for more electrons, so such a state isn't ruled out. That near the valence-band top, and at so high a charge, (+2/+1) may not lie in the gap at all, given the error of the correction for the cell's size.", "Places off the site weren't searched at a charge of +4, and so small an ion may lie lower at one. Only the nearest neighbours are listed, so longer bonds may be left out.", "Another form of this crystal is 3 meV per atom lower, so this one may be unstable to a distortion that this supercell can't hold."]}, "run_times": {"this_property": ["Our DFT code, r²SCAN single point (2 atoms, 6×6×6 k-mesh): 3 s on 4 vCPUs (AMD EPYC).", "Our DFT code, HSE06 single point (2 atoms, 6×6×6 k-mesh): 4 s on 16 vCPUs (AMD EPYC).", "Our DFT code, r²SCAN single point with band energies (2 atoms, 7×7×7 k-mesh, bands at 4 k-points): 4 s on 4 vCPUs (AMD EPYC).", "Our DFT code, r²SCAN DFPT Γ-point phonons, permittivity and Born charges with their ground state (2 atoms, 7×7×7 k-mesh, 9×9×9 k-mesh for the density and further k-points of its own for the field's response): 11 s on 4 vCPUs (AMD EPYC).", "pydefect, finite-size charge corrections, 18 runs: 2 to 3 s each on 4 vCPUs (AMD EPYC), summing to 39 s.", "Its runs, timed or not, include those on the perfect crystal, and the semilocal search for the defect's structures."]}}